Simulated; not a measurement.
{"formula": "La2RhN3", "space_group": "Immm", "property": "surface energy and work function", "of": {"face": "(0 1 1)", "terminations": ["half a plane of N, with Rh at 0.60 Å beneath it as cut", "half a plane of N, with La at 0.67 Å beneath it as cut"]}, "method": {"name": "r²SCAN on a slab", "program": "dft", "known_error": "In our r²SCAN tests, work functions were 0.2 eV too low on average and up to 0.7 (37 faces of 16 crystals), and five elements' mean surface energies within 21% of measurement; compounds' are untested."}, "notes": ["The surface stress is rough: in our test on one face of a metal, it went from 0.8 to 1.9 N/m with the mesh and the thickness.", "The cut leaves half of one plane on each side, and a face that ends in a whole plane can have very different values.", "The cut breaks 17.6 La–N (2.43 to 2.65 Å), 15.7 La–La (3.72 to 3.77 Å), 15.7 La–Rh (3.32 Å) and 5.9 Rh–N (1.89 to 2.19 Å) bonds per nm², for the two new faces together.", "The slab's two sides differ, so its energy and stress are their means, and any pair of numbers is in the order of the terminations.", "The slab is bare and stoichiometric. A learned potential (PET-OMat) chose its cut and starting positions, from which r²SCAN relaxed it, with its middle held. A reconstruction may have been missed, and no other thickness was tried."], "caution": "Some of these results are doubtful; see the notes after them.", "structure": {"cell": {"a": 3.714, "b": 3.77, "c": 13.232}, "sites": [["La", "4i", 0, 0, 0.349], ["Rh", "2a", 0, 0, 0], ["N", "2d", 0.5, 0, 0.5], ["N", "4i", 0, 0, 0.1653]], "relaxed_in": "r²SCAN", "starting_structure": "a guess, made by putting other elements into another crystal's structure, and relaxing or resizing it with learned potentials", "slab": {"atoms": 48, "thickness_A": 14.5, "surface_cell": {"a": 7.13, "b": 7.43, "gamma": 105.1}}}, "values": {"mean_surface_energy_J_per_m2": 1.43, "work_function_eV": [4.3, 2.86], "mean_tensile_surface_stress_averaged_over_directions_N_per_m": 0.3, "outer_atoms_move_out_from_slab_middle_A": [{"N": -0.1}, {"N": -0.44}]}, "ground_state": {"method": "r²SCAN", "program": "dft", "energy_above_hull_meV_per_atom": 0, "magnetic_order": "none"}, "notes_on_the_results": {"notes": ["Relaxing forms new Rh–N bonds of 1.83 Å in place of severed ones.", "It moves N atoms by up to 2.5 Å, so the values are of a face that has rearranged, and may no longer end as it was cut.", "Another cut of this face gives 1.57 J/m², as the mean of its two sides."]}, "run_times": {"this_property": ["The learned potential PET-OMat, first guess at the structure, which DFT may not use (6 atoms): 17 s on 4 vCPUs (AMD EPYC).", "The learned potential PET-OMat, screening and relaxations of candidate slabs, 4 runs (at most 112 atoms): from 33 s (1 face) to 2.9 min (12 faces) on 16 vCPUs, summing to 5.5 min.", "r²SCAN relaxation in a fixed cell, 5 runs (cell with vacuum): from 9 s (12 atoms, 100 k-points, 4 steps) to 5.5 min (48 atoms, 30 k-points, 7 steps) on 16 vCPUs, summing to 10 min.", "r²SCAN single point (12 atoms, 225 k-points, cell with vacuum): 49 s on 4 vCPUs (Intel Xeon).", "r²SCAN single point, 9 runs: from 17 s (6 atoms, 2,280 k-points) to 3.0 min (48 atoms, 64 k-points, cell with vacuum) on 16 vCPUs, summing to 8.8 min.", "Together these used 6.7 vCPU-hours.", "These runs were for 5 cuts of its faces together."]}}